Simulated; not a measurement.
{"formula": "Na2FeGeCl6", "space_group": "P1", "property": "refractive index and optical absorption", "method": {"name": "r²SCAN+U by independent particles, moved to HSE06's gap, without excitons, local fields, phonons or spin–orbit coupling", "program": "dft", "known_error": "We have no test on magnets, and in our tests on 54 other crystals with direct gaps over 1.2 eV, it missed the refractive index measured below the gap by 3% on average."}, "notes": ["In a magnet one shift for all transitions is crude, and those within an ion's own shell, which colour many such crystals, are missing.", "The onsets share the error of HSE06's gap. In our tests on 44 magnetic insulators of 3d metals, HSE06 missed the measured gap, mostly an edge of absorption, by 0.7 eV on average, and was usually too wide.", "The remaining notes are on the crystal's structure and ground state.", "In our tests on five chlorides and bromides, the gap in r²SCAN with a U was up to 1.5 eV too narrow.", "r²SCAN+U can choose the wrong magnetic order, or give one to a crystal that really has none.", "With a U, an order of the d orbitals can distort a crystal far more than it really does."], "caution": "The crystal's structure or ground state is in some doubt; see the notes after the results.", "structure": {"cell": {"a": 6.698, "b": 6.762, "c": 7.122, "alpha": 62.04, "beta": 62.84, "gamma": 60.46}, "sites": [["Na", "1a", 0, 0, 0], ["Na", "1a", 0.4965, 0.486, 0.5224], ["Fe", "1a", 0.7898, 0.797, 0.6145], ["Ge", "1a", 0.289, 0.295, 0.1261], ["Cl", "1a", 0.0525, 0.6889, 0.8192], ["Cl", "1a", 0.1669, 0.5665, 0.34], ["Cl", "1a", 0.4331, 0.0529, 0.8227], ["Cl", "1a", 0.5768, 0.9138, 0.3441], ["Cl", "1a", 0.684, 0.4346, 0.8299], ["Cl", "1a", 0.9206, 0.1673, 0.3412]], "relaxed_in": "r²SCAN+U (U = 2.5 eV on Fe)", "starting_structure": "a calculated one from the Alexandria database"}, "values": {"refractive_index_at_long_wavelengths": 1.9, "electronic_permittivity": 3.6, "refractive_index_at_589_nm": 1.96, "refractive_index_at_589_nm_by_polarisation": {"at 27° from b": 1.95, "at 56° from c": 1.96, "at 23° from a": 1.97}, "birefringence_at_long_wavelengths": 0.009, "birefringence_at_589_nm": 0.013, "abbe_number": 19, "onset_of_direct_absorption_at_1_per_μm_eV": 3.7, "onset_above_band_gap_eV": 0.02, "onset_of_direct_absorption_at_10_per_μm_eV": 4.0, "direct_absorption_at_589_nm_per_μm": 0, "efficiency_of_an_ideal_solar_cell_0.5_μm_thick_by_direct_absorption_percent": 0.6}, "ground_state": {"method": "r²SCAN+U", "program": "dft", "energy_above_hull_meV_per_atom": 50, "magnetic_order": "antiferromagnetic"}, "notes_on_the_results": {"notes": ["Every transition is moved up by 0.61 eV, which makes the least direct gap 3.68 eV, as in HSE06. That is also its band gap.", "The transition across r²SCAN+U's least direct gap is weak: its Kane energy 2|p|²/m is 0.13 eV, as a mean over polarisations. The first transition at that point whose mean Kane energy is 1 eV or more lies 1.39 eV higher.", "The polarisations' onsets lie close together: their spread, from where one reaches 1 per μm to where all do, is 0.08 eV.", "Up to 11 eV, the mean ε₂, smoothed by 0.1 eV, has peaks of 1.4 at 4.2 eV, 4.2 at 5.2 eV and 3.8 at 6.5 eV.", "The remaining notes are on the crystal's structure and ground state.", "The crystal's relaxation began in space group R3 with 10 atoms in the primitive cell, and didn't keep that symmetry."]}, "run_times": {"this_property": ["HSE06 single point with band energies (20 atoms, 18 k-points, bands at 9 k-points, spin-polarised): 6.8 min on 16 vCPUs (Intel Xeon).", "r²SCAN+U single point with independent-particle optics (20 atoms, 108 k-points, 188 bands, k·p interpolation between the k-points, spin-polarised): 5.8 min on 16 vCPUs (Intel Xeon).", "r²SCAN+U single point with independent-particle optics (20 atoms, 108 k-points, 1 k-point for the optics, 50 empty bands, spin-polarised): 4.6 min on 16 vCPUs (Intel Xeon).", "Together these used 4.6 vCPU-hours."]}}